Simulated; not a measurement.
{"series": "Core levels of the products of the adsorption of CO2 on hydroxylated HfO₂", "what_changes": "its form and face", "about": "These values are gathered from the members' own records, and the series may have further members that aren't given here. A pair of members is compared in the methods that have both. The methods disagree on it if two put it in opposite orders, each by more than any stated margin, and it's otherwise too close to tell if one is within that margin. Signs are counted likewise. A percentage is null where the mean size is within the margin. Agreement between methods doesn't show that they're right.", "quantities": [{"quantity": "O 1s binding energy from the clean face's vacuum level, in eV", "methods_and_checks": ["Plane-wave PAW DFT in VASP 6.6.1, as the difference of total energies with and without a core hole, corrected on a surface for the hole's periodic images. Each functional takes the same structure, which r²SCAN+rVV10 in our DFT code relaxed, mostly from a learned potential's proposal. Each element's binding energies are tied to one measured line, so the functionals' agreement on their size shows little, and it's their changes between members that test them. The runs have a frozen core, and on our test molecules r²SCAN's 2p shifts of Al, Si, P and S were on average 6 to 7% larger than all-electron PySCF's, by up to 0.6 eV, and some metals' were off by as large a share or more. A small shift whose initial- and final-state parts nearly cancel can be off by a larger one. A member with unlike atoms of an element gives the sort that its note names. Unless the quantity names an element, that atom can be of another element from one member to the next, as the one that binds comes first. Outside metals each face has its own zero, its vacuum level, so a change of binding energy between faces includes that of their potentials, and spectra wouldn't show it as it stands. Members can differ in their site and coverage, and their own records have the known errors."], "members": [{"member": "hydroxylated monoclinic HfO₂(-111), with 2.3 terminal OH and 2.3 bridging OH per nm²", "note": "1s of O in CO2, bonded to C, and to Hf of the surface; its sort is unchecked against measurements", "r²SCAN": 537.36, "HSE06": 537.35, "PBEsol": 537.35}, {"member": "amorphous HfO₂ with 6.7 OH per nm²", "note": "1s of O in CO2, bonded to C, and to Hf of the surface; its sort is unchecked against measurements", "r²SCAN": 536.27, "HSE06": 536.27, "PBEsol": 536.28}], "agreement": {"margin": 0.1, "all methods": {"on_each_member's_sign": {"agree": 2, "disagree": 0}, "on_each_pair's_order": {"agree": 1, "disagree": 0}}, "HSE06 against r²SCAN": {"on_each_member's_sign": {"agree": 2, "disagree": 0}, "on_each_pair's_order": {"agree": 1, "disagree": 0}, "mean_difference": -0.005, "mean_absolute_difference_as_percent_of_the_mean_size": 0.0, "mean_absolute_difference_in_changes_between_members_as_percent_of_their_mean_size": 0.9}, "PBEsol against r²SCAN": {"on_each_member's_sign": {"agree": 2, "disagree": 0}, "on_each_pair's_order": {"agree": 1, "disagree": 0}, "mean_difference": 0.0, "mean_absolute_difference_as_percent_of_the_mean_size": 0.0, "mean_absolute_difference_in_changes_between_members_as_percent_of_their_mean_size": 1.8}}}, {"quantity": "shift from free CO2's O bonded to C, in eV", "methods_and_checks": ["Plane-wave PAW DFT in VASP 6.6.1, as the difference of total energies with and without a core hole, corrected on a surface for the hole's periodic images. Each functional takes the same structure, which r²SCAN+rVV10 in our DFT code relaxed, mostly from a learned potential's proposal. Each element's binding energies are tied to one measured line, so the functionals' agreement on their size shows little, and it's their changes between members that test them. The runs have a frozen core, and on our test molecules r²SCAN's 2p shifts of Al, Si, P and S were on average 6 to 7% larger than all-electron PySCF's, by up to 0.6 eV, and some metals' were off by as large a share or more. A small shift whose initial- and final-state parts nearly cancel can be off by a larger one. A member with unlike atoms of an element gives the sort that its note names. Unless the quantity names an element, that atom can be of another element from one member to the next, as the one that binds comes first. Outside metals each face has its own zero, its vacuum level, so a change of binding energy between faces includes that of their potentials, and spectra wouldn't show it as it stands. Members can differ in their site and coverage, and their own records have the known errors."], "members": [{"member": "hydroxylated monoclinic HfO₂(-111), with 2.3 terminal OH and 2.3 bridging OH per nm²", "note": "1s of O in CO2, bonded to C, and to Hf of the surface; counted from free CO2's O bonded to C; its sort is unchecked against measurements", "r²SCAN": -4.08, "HSE06": -4.08, "PBEsol": -4.07}, {"member": "amorphous HfO₂ with 6.7 OH per nm²", "note": "1s of O in CO2, bonded to C, and to Hf of the surface; counted from free CO2's O bonded to C; its sort is unchecked against measurements", "r²SCAN": -5.18, "HSE06": -5.16, "PBEsol": -5.14}], "agreement": {"margin": 0.1, "all methods": {"on_each_member's_sign": {"agree": 2, "disagree": 0}, "on_each_pair's_order": {"agree": 1, "disagree": 0}}, "HSE06 against r²SCAN": {"on_each_member's_sign": {"agree": 2, "disagree": 0}, "on_each_pair's_order": {"agree": 1, "disagree": 0}, "mean_difference": 0.01, "mean_absolute_difference_as_percent_of_the_mean_size": 0.2, "mean_absolute_difference_in_changes_between_members_as_percent_of_their_mean_size": 1.8}, "PBEsol against r²SCAN": {"on_each_member's_sign": {"agree": 2, "disagree": 0}, "on_each_pair's_order": {"agree": 1, "disagree": 0}, "mean_difference": 0.025, "mean_absolute_difference_as_percent_of_the_mean_size": 0.5, "mean_absolute_difference_in_changes_between_members_as_percent_of_their_mean_size": 2.7}}}, {"quantity": "C 1s binding energy from the clean face's vacuum level, in eV", "methods_and_checks": ["Plane-wave PAW DFT in VASP 6.6.1, as the difference of total energies with and without a core hole, corrected on a surface for the hole's periodic images. Each functional takes the same structure, which r²SCAN+rVV10 in our DFT code relaxed, mostly from a learned potential's proposal. Each element's binding energies are tied to one measured line, so the functionals' agreement on their size shows little, and it's their changes between members that test them. The runs have a frozen core, and on our test molecules r²SCAN's 2p shifts of Al, Si, P and S were on average 6 to 7% larger than all-electron PySCF's, by up to 0.6 eV, and some metals' were off by as large a share or more. A small shift whose initial- and final-state parts nearly cancel can be off by a larger one. A member with unlike atoms of an element gives the sort that its note names. Unless the quantity names an element, that atom can be of another element from one member to the next, as the one that binds comes first. Outside metals each face has its own zero, its vacuum level, so a change of binding energy between faces includes that of their potentials, and spectra wouldn't show it as it stands. Members can differ in their site and coverage, and their own records have the known errors."], "members": [{"member": "hydroxylated monoclinic HfO₂(-111), with 2.3 terminal OH and 2.3 bridging OH per nm²", "note": "1s of C in CO2, bonded to 2 O, and to O of the surface; its own record has a doubt; its sort is unchecked against measurements. Its energy was slow to settle, probably as electrons drifted into a level that the hole pulls down, so every functional's value may include some or all of that transfer.", "r²SCAN": 295.34, "HSE06": 295.67, "PBEsol": 295.07}, {"member": "amorphous HfO₂ with 6.7 OH per nm²", "note": "1s of C in CO2, bonded to 2 O, and to O of the surface; its own record has a doubt; its sort is unchecked against measurements. Its energy was slow to settle, probably as electrons drifted into a level that the hole pulls down, so every functional's value may include some or all of that transfer.", "r²SCAN": 294.15, "HSE06": 294.44, "PBEsol": 293.92}], "agreement": {"margin": 0.1, "all methods": {"on_each_member's_sign": {"agree": 2, "disagree": 0}, "on_each_pair's_order": {"agree": 1, "disagree": 0}}, "HSE06 against r²SCAN": {"on_each_member's_sign": {"agree": 2, "disagree": 0}, "on_each_pair's_order": {"agree": 1, "disagree": 0}, "mean_difference": 0.31, "mean_absolute_difference_as_percent_of_the_mean_size": 0.1, "mean_absolute_difference_in_changes_between_members_as_percent_of_their_mean_size": 3.4}, "PBEsol against r²SCAN": {"on_each_member's_sign": {"agree": 2, "disagree": 0}, "on_each_pair's_order": {"agree": 1, "disagree": 0}, "mean_difference": -0.25, "mean_absolute_difference_as_percent_of_the_mean_size": 0.1, "mean_absolute_difference_in_changes_between_members_as_percent_of_their_mean_size": 3.4}}}, {"quantity": "shift from free CO2's C bonded to 2 O, in eV", "methods_and_checks": ["Plane-wave PAW DFT in VASP 6.6.1, as the difference of total energies with and without a core hole, corrected on a surface for the hole's periodic images. Each functional takes the same structure, which r²SCAN+rVV10 in our DFT code relaxed, mostly from a learned potential's proposal. Each element's binding energies are tied to one measured line, so the functionals' agreement on their size shows little, and it's their changes between members that test them. The runs have a frozen core, and on our test molecules r²SCAN's 2p shifts of Al, Si, P and S were on average 6 to 7% larger than all-electron PySCF's, by up to 0.6 eV, and some metals' were off by as large a share or more. A small shift whose initial- and final-state parts nearly cancel can be off by a larger one. A member with unlike atoms of an element gives the sort that its note names. Unless the quantity names an element, that atom can be of another element from one member to the next, as the one that binds comes first. Outside metals each face has its own zero, its vacuum level, so a change of binding energy between faces includes that of their potentials, and spectra wouldn't show it as it stands. Members can differ in their site and coverage, and their own records have the known errors."], "members": [{"member": "hydroxylated monoclinic HfO₂(-111), with 2.3 terminal OH and 2.3 bridging OH per nm²", "note": "1s of C in CO2, bonded to 2 O, and to O of the surface; counted from free CO2's C bonded to 2 O; its own record has a doubt; its sort is unchecked against measurements. Its energy was slow to settle, probably as electrons drifted into a level that the hole pulls down, so every functional's value may include some or all of that transfer.", "r²SCAN": -2.28, "HSE06": -2.24, "PBEsol": -2.3}, {"member": "amorphous HfO₂ with 6.7 OH per nm²", "note": "1s of C in CO2, bonded to 2 O, and to O of the surface; counted from free CO2's C bonded to 2 O; its own record has a doubt; its sort is unchecked against measurements. Its energy was slow to settle, probably as electrons drifted into a level that the hole pulls down, so every functional's value may include some or all of that transfer.", "r²SCAN": -3.47, "HSE06": -3.47, "PBEsol": -3.45}], "agreement": {"margin": 0.1, "all methods": {"on_each_member's_sign": {"agree": 2, "disagree": 0}, "on_each_pair's_order": {"agree": 1, "disagree": 0}}, "HSE06 against r²SCAN": {"on_each_member's_sign": {"agree": 2, "disagree": 0}, "on_each_pair's_order": {"agree": 1, "disagree": 0}, "mean_difference": 0.02, "mean_absolute_difference_as_percent_of_the_mean_size": 0.7, "mean_absolute_difference_in_changes_between_members_as_percent_of_their_mean_size": 3.4}, "PBEsol against r²SCAN": {"on_each_member's_sign": {"agree": 2, "disagree": 0}, "on_each_pair's_order": {"agree": 1, "disagree": 0}, "mean_difference": 0.0, "mean_absolute_difference_as_percent_of_the_mean_size": 0.7, "mean_absolute_difference_in_changes_between_members_as_percent_of_their_mean_size": 3.4}}}, {"quantity": "shift from the substrate's own line, of a surface atom that the species has changed, in eV", "methods_and_checks": ["Plane-wave PAW DFT in VASP 6.6.1, as the difference of total energies with and without a core hole, corrected on a surface for the hole's periodic images. Each functional takes the same structure, which r²SCAN+rVV10 in our DFT code relaxed, mostly from a learned potential's proposal. Each element's binding energies are tied to one measured line, so the functionals' agreement on their size shows little, and it's their changes between members that test them. The runs have a frozen core, and on our test molecules r²SCAN's 2p shifts of Al, Si, P and S were on average 6 to 7% larger than all-electron PySCF's, by up to 0.6 eV, and some metals' were off by as large a share or more. A small shift whose initial- and final-state parts nearly cancel can be off by a larger one. A member with unlike atoms of an element gives the sort that its note names. Unless the quantity names an element, that atom can be of another element from one member to the next, as the one that binds comes first. Outside metals each face has its own zero, its vacuum level, so a change of binding energy between faces includes that of their potentials, and spectra wouldn't show it as it stands. Members can differ in their site and coverage, and their own records have the known errors."], "members": [{"member": "hydroxylated monoclinic HfO₂(-111), with 2.3 terminal OH and 2.3 bridging OH per nm²", "note": "4f7/2 of surface Hf bonded to 6 O, and to O of the species; its sort is unchecked against measurements", "r²SCAN": 0.12, "HSE06": 0.13, "PBEsol": 0.11}, {"member": "amorphous HfO₂ with 6.7 OH per nm²", "note": "4f7/2 of surface Hf bonded to 5 O, and to O of the species; its sort is unchecked against measurements", "r²SCAN": 0.48, "HSE06": 0.53, "PBEsol": 0.44}], "agreement": {"margin": 0.1, "all methods": {"on_each_member's_sign": {"agree": 2, "disagree": 0}, "on_each_pair's_order": {"agree": 1, "disagree": 0}}, "HSE06 against r²SCAN": {"on_each_member's_sign": {"agree": 2, "disagree": 0}, "on_each_pair's_order": {"agree": 1, "disagree": 0}, "mean_difference": 0.03, "mean_absolute_difference_as_percent_of_the_mean_size": 10.0, "mean_absolute_difference_in_changes_between_members_as_percent_of_their_mean_size": 11.1}, "PBEsol against r²SCAN": {"on_each_member's_sign": {"agree": 2, "disagree": 0}, "on_each_pair's_order": {"agree": 1, "disagree": 0}, "mean_difference": -0.025, "mean_absolute_difference_as_percent_of_the_mean_size": 8.3, "mean_absolute_difference_in_changes_between_members_as_percent_of_their_mean_size": 8.3}}}]}